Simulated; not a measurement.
{"formula": "Sr2Ag3Sn5", "space_group": "Ibam", "property": "relaxed structure and formation energy", "method": {"name": "r²SCAN", "program": "dft", "known_error": "On alloys and other crystals with few anions or none in our tests, it missed measured formation enthalpies by 0.05 eV per atom and volumes by 1.5% on average. Its competing phases and elements may have used any of our builds. Put on one zero, their energies agreed within 0.13 meV per atom in nine of ten, but about one magnetic run in fifty ended in another state."}, "notes": ["A learned potential took the relaxation's first steps, and DFT finished it. No distortion of lower symmetry was looked for, except any that an order of spins or orbitals brings, so the crystal may be unstable against one.", "The values with spin–orbit coupling rest on a further run, with no atom moved. All the others leave it out.", "The hull is built from a list of measured and predicted phases of these elements, in the same method. Most of those were relaxed by a learned potential and then loosely by DFT, which in a few left the potential's cell as it was.", "In our tests the cohesive energies of 22 transition metals missed by 0.4 eV per atom on average, and a compound carries its elements' errors in proportion.", "The states at the Fermi level are averaged over about 0.1 eV.", "A label such as Ag1 counts that element's sites, in the structure's order.", "The formation energy is relative to fcc Sr (ferromagnetic in r²SCAN, unlike the real metal; the moments lower that metal by about 8 meV per Sr atom), fcc Ag and grey Sn.", "Our list of phases has no other structure of this formula, so none was compared.", "r²SCAN puts grey tin, the reference for Sn, about 0.1 eV per atom too far below white tin, the metal (against the real difference in Mehl et al., arXiv:2010.07168). So a metal's formation energy can be about 0.1 eV too high for each Sn atom, as our fit to measured intermetallics also finds, with a wide scatter. That changes its energy above the hull only where elemental Sn is a competing phase."], "values": {"formation_energy_eV_per_atom": -0.362, "energy_above_hull_meV_per_atom": 14, "cohesive_energy_eV_per_atom": 3.21, "band_gap_eV": 0.0, "states_at_fermi_level_per_eV_per_atom": 0.22, "unenhanced_sommerfeld_coefficient_mJ_per_K2_per_mol_of_atoms": 0.53, "density_g_per_cm3": 6.84, "volume_Å3_per_atom": 26.51, "magnetic_order": "none", "formation_energy_with_spin_orbit_eV_per_atom": -0.363, "band_gap_with_spin_orbit_eV": 0.0, "states_at_fermi_level_with_spin_orbit_per_eV_per_atom": 0.22, "dimensions_of_bonding": 3, "is_polar": false, "nearest_neighbours_Å": {"Ag–Sn": 2.7, "Sr–Sn": 3.44}, "neighbours": {"Sr": "10 Sn at 3.44 to 3.83 Å and 6 Ag at 3.52 to 3.88 Å", "Ag1": "6 Sn (4 at 2.84 and 2 at 3.21 Å), 2 Ag at 3.33 Å and 4 Sr at 3.88 Å", "Ag2": "5 Sn (1 at 2.70, 2 at 2.84 and 2 at 2.89 Å) and 4 Sr (1 at 3.52, 2 at 3.59 and 1 at 3.67 Å)", "Sn1": "4 Ag at 2.89 Å, 4 Sn (2 at 3.33 and 2 at 3.39 Å) and 4 Sr at 3.77 Å [distorted cuboctahedron]", "Sn2": "3 Ag (2 at 2.84 and 1 at 3.21 Å), 5 Sn (2 at 2.96, 2 at 3.33 and 1 at 3.39 Å) and 4 Sr (2 at 3.79 and 2 at 3.83 Å) [distorted cuboctahedron]", "Sn3": "3 Ag (1 at 2.70 and 2 at 2.84 Å), 2 Sn at 2.96 Å and 4 Sr (1 at 3.44, 2 at 3.60 and 1 at 3.64 Å)"}, "lowest_mixture_of_other_formulas": [{"formula": "SrAg2Sn2", "space_group": "I4/mmm", "share_of_atoms": 0.75, "formation_energy_eV_per_atom": -0.381, "structure_is_from": "the Materials Project"}, {"formula": "SrSn2", "space_group": "P6_3mc", "share_of_atoms": 0.15, "formation_energy_eV_per_atom": -0.604, "structure_is_by_analogy": true}, {"formula": "Sn", "share_of_atoms": 0.1}], "energy_above_that_mixture_meV_per_atom": 14}, "structure": {"cell": {"a": 12.038, "b": 13.215, "c": 6.665}, "sites": [["Sr", "8j", 0.244, 0.3733, 0], ["Ag", "4a", 0, 0, 0.25], ["Ag", "8j", 0.1325, 0.6316, 0], ["Sn", "4b", 0.5, 0, 0.25], ["Sn", "8g", 0, 0.2431, 0.25], ["Sn", "8j", 0.1445, 0.1131, 0]], "relaxed_in": "r²SCAN", "before_relaxation": {"source": "a calculated one from the Open Quantum Materials Database", "space_group": "Ibam", "cell": {"a": 12.183, "b": 13.244, "c": 6.679}, "sites": [["Sr", "8j", 0.2455, 0.3728, 0], ["Ag", "4a", 0, 0, 0.25], ["Ag", "8j", 0.1347, 0.6302, 0], ["Sn", "4b", 0.5, 0, 0.25], ["Sn", "8g", 0, 0.2453, 0.25], ["Sn", "8j", 0.1441, 0.1125, 0]]}}, "notes_on_the_results": {"notes": ["The relaxed crystal is itself among the listed phases, one from OQMD.", "No lower state came from starting with parallel spins.", "Its electrons could fill whole bands, but these overlap the next by at least 0.73 eV."]}, "run_times": {"relaxation_and_ground_state": ["The learned potential PET-MAD, first guess at the structure, which DFT may not use (20 atoms): 10 s on 4 vCPUs (AMD EPYC).", "r²SCAN single point, 2 runs (20 atoms): 13 s (81 k-points, light settings) and 67 s (24 k-points, spin-polarised) on 4 vCPUs.", "r²SCAN single point, 3 runs (20 atoms): from 12 s to 33 s (both of those: 81 k-points, spin-polarised, light settings) on 16 vCPUs, summing to 69 s.", "r²SCAN relaxation (20 atoms, 96 k-points, 6 steps): 35 s on 16 vCPUs (Intel Xeon).", "r²SCAN single point with band energies, 3 runs (20 atoms, 96 k-points): from 21 s (bands at 10 k-points) to 64 s (bands at 101 k-points) on 16 vCPUs (Intel Xeon), summing to 1.9 min.", "r²SCAN single point with density of states (20 atoms, 45 k-points, 360-point k-mesh for the density of states): 22 s on 16 vCPUs (Intel Xeon).", "r²SCAN+SOC single point with density of states (20 atoms, 45 k-points, 360-point k-mesh for the density of states): 91 s on 16 vCPUs (Intel Xeon).", "Together these used 95 vCPU-minutes."]}}